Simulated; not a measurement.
{"formula": "TbDyI6", "space_group": "C2", "property": "band gap", "method": {"name": "HSE06, without phonons or spin–orbit coupling, but for the values that name the coupling", "program": "our DFT code", "known_error": "In our tests on six semiconductors with 4f electrons in the core, HSE06's gap was narrower than the measured one, mostly an edge of absorption, by 0.35 eV on average and by up to 0.6."}, "notes": ["Real 4f levels can lie within the gap, and absorb light below it.", "Coordinates of k are in the reciprocal axes of the conventional cell.", "The remaining notes are on the crystal's structure and ground state.", "Tb and Dy are calculated as trivalent, with their 4f electrons held in the core, so those moments and levels are left out. Their PAW files are pslibrary's, regenerated with an added f projector that was set by agreement with VASP.", "The ground state's values with spin–orbit coupling are our DFT code's without it, plus the changes that VASP finds in r²SCAN, since our DFT code can't add it with our PAW files that hold 4f electrons in the core."], "caution": "The crystal's structure or ground state is in some doubt; see the notes after the results.", "values": {"band_gap_eV": 3.51, "gap_type": "direct", "valence_top_at": "zone-boundary point k = (0, 1, 0)", "conduction_bottom_at": "zone-boundary point k = (0, 1, 0)", "least_direct_gap_eV": 3.51, "band_gap_with_spin_orbit_eV": 3.18, "least_direct_gap_with_spin_orbit_eV": 3.37}, "structure": {"cell": {"a": 7.498, "b": 12.973, "c": 7.425, "beta": 109.62}, "sites": [["Tb", "2a", 0, 0, 0], ["Dy", "2a", 0, 0.3331, 0], ["I", "4c", 0.2399, 0.1672, 0.2533], ["I", "4c", 0.2456, 0.3369, 0.7507], ["I", "4c", 0.2474, 0.9955, 0.7505]], "relaxed_in": "r²SCAN+rVV10", "starting_structure": "a calculated one from the Open Quantum Materials Database"}, "ground_state": {"method": "r²SCAN+rVV10", "program": "our DFT code", "energy_above_hull_meV_per_atom": 3, "band_gap_eV": 2.96, "band_gap_with_spin_orbit_eV": 2.63, "magnetic_order_without_4f_moments": "none"}, "notes_on_the_results": {"notes": ["The valence bands are as high at Γ, to within 0.01 eV.", "The gap with spin–orbit coupling is HSE06's, less the 0.33 eV that the coupling takes from the gap in VASP's r²SCAN on this structure. That is only an estimate, and may be too wide, since VASP's band edges weren't searched for. The least direct gap with it is estimated in the same way. The coupling can't be added in our DFT code, since our PAW files with 4f electrons in the core are only scalar-relativistic.", "The remaining notes are on the crystal's structure and ground state.", "The ground state's band edges weren't searched for again with spin–orbit coupling, so its gap with that may be too wide."]}, "run_times": {"this_property": ["Our DFT code, HSE06 single point with band energies (8 atoms, 3×3×3 k-mesh, bands at 5 k-points): 2.4 min on 16 vCPUs (Intel Xeon)."]}}